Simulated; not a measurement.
{"formula": "HfNb2Mn", "space_group": "Immm", "property": "relaxed structure and formation energy", "method": {"name": "r²SCAN", "program": "dft", "known_error": "On alloys and other crystals with few anions or none in our tests, it missed measured formation enthalpies by 0.05 eV per atom and volumes by 1.5% on average. Its competing phases and elements may have used any of our builds. Put on one zero, their energies agreed within 0.13 meV per atom in nine of ten, but about one magnetic run in fifty ended in another state."}, "notes": ["A learned potential took the relaxation's first steps, and DFT finished it. No distortion of lower symmetry was looked for, except any that an order of spins or orbitals brings, so the crystal may be unstable against one.", "The values with spin–orbit coupling rest on a further run, with no atom moved. All the others leave it out.", "The hull is built from a list of measured and predicted phases of these elements, in the same method. Most of those were relaxed by a learned potential and then loosely by DFT, which in a few left the potential's cell as it was.", "In our tests the cohesive energies of 22 transition metals missed by 0.4 eV per atom on average, and a compound carries its elements' errors in proportion.", "The states at the Fermi level are averaged over about 0.1 eV.", "The formation energy is relative to hcp Hf, bcc Nb and antiferromagnetic δ-Mn (lower in r²SCAN than its usual form).", "Our list of phases has no other structure of this formula, so none was compared."], "values": {"formation_energy_eV_per_atom": 0.044, "energy_above_hull_meV_per_atom": 115, "cohesive_energy_eV_per_atom": 5.57, "band_gap_eV": 0.0, "states_at_fermi_level_per_eV_per_atom": 0.71, "unenhanced_sommerfeld_coefficient_mJ_per_K2_per_mol_of_atoms": 1.68, "density_g_per_cm3": 10.3, "volume_Å3_per_atom": 16.89, "magnetic_order": "none", "formation_energy_with_spin_orbit_eV_per_atom": 0.037, "band_gap_with_spin_orbit_eV": 0.0, "states_at_fermi_level_with_spin_orbit_per_eV_per_atom": 0.7, "dimensions_of_bonding": 3, "is_polar": false, "nearest_neighbours_Å": {"Nb–Mn": 2.69, "Hf–Mn": 2.76}, "neighbours": {"Hf": "4 Mn at 2.76 Å, 8 Nb (4 at 3.00 and 4 at 3.12 Å) and 2 Hf at 3.20 Å", "Nb": "2 Mn at 2.69 Å, 6 Nb (4 at 2.78 and 2 at 3.20 Å) and 4 Hf (2 at 3.00 and 2 at 3.12 Å)", "Mn": "4 Nb at 2.69 Å and 4 Hf at 2.76 Å"}, "shortest_distances_of_other_pairs_Å": {"Mn–Mn": 3.2}, "lowest_mixture_of_other_formulas": [{"formula": "Nb", "share_of_atoms": 0.5}, {"formula": "HfMn2", "space_group": "P6_3/mmc", "share_of_atoms": 0.375, "formation_energy_eV_per_atom": -0.192, "structure_is_from": "the Materials Project"}, {"formula": "Hf", "share_of_atoms": 0.125}], "energy_above_that_mixture_meV_per_atom": 115}, "structure": {"cell": {"a": 3.204, "b": 4.488, "c": 9.398}, "sites": [["Hf", "2a", 0, 0, 0], ["Nb", "4j", 0.5, 0, 0.2696], ["Mn", "2c", 0.5, 0.5, 0]], "relaxed_in": "r²SCAN", "before_relaxation": {"source": "a calculated one from the Alexandria database", "space_group": "Immm", "cell": {"a": 3.218, "b": 4.527, "c": 9.409}, "sites": [["Hf", "2a", 0, 0, 0], ["Nb", "4j", 0.5, 0, 0.2684], ["Mn", "2c", 0.5, 0.5, 0]]}}, "notes_on_the_results": {"notes": ["This is the lowest state found from 13 collinear starts. With the two compared states relaxed and with the full k-points, the best magnetic state is antiferromagnetic, with moments of up to 2.6 μB, and lies 4.3 meV per Mn higher."]}, "run_times": {"relaxation_and_ground_state": ["The learned potential PET-OMat, first guess at the structure, which DFT may not use (4 atoms): 7 s on 4 vCPUs (Intel Xeon).", "r²SCAN single point, 12 runs: from 8 s (4 atoms, 648 k-points, light settings) to 30 s (8 atoms, 324 k-points, spin-polarised, light settings) on 4 vCPUs (AMD EPYC), summing to 3.1 min.", "r²SCAN single point, 10 runs (spin-polarised): from 11 s (8 atoms, 288 k-points, light settings) to 62 s (16 atoms, 256 k-points, light settings) on 16 vCPUs (AMD EPYC), summing to 4.3 min.", "r²SCAN relaxation (4 atoms, 540 k-points, 5 steps): 14 s on 4 vCPUs (AMD EPYC).", "r²SCAN relaxation, 7 runs: from 15 s (4 atoms, 480 k-points, spin-polarised, 8 steps) to 47 s (8 atoms, 675 k-points, spin-polarised, 5 steps) on 16 vCPUs (AMD EPYC), summing to 2.9 min.", "r²SCAN single point, 2 runs (4 atoms, spin-polarised, light settings): 31 s (576 k-points) and 33 s (560 k-points) on 4 vCPUs (AMD EPYC).", "r²SCAN single point with band energies (4 atoms, 648 k-points, bands at 478 k-points): 24 s on 4 vCPUs (AMD EPYC).", "r²SCAN single point with density of states (4 atoms, 1,944 k-points): 24 s on 4 vCPUs (AMD EPYC).", "r²SCAN+SOC single point with density of states (4 atoms, 1,944 k-points): 24 s on 16 vCPUs (AMD EPYC).", "Together these used 2.4 vCPU-hours."]}}